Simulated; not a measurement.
{"formula": "La5Mg", "space_group": "C2/m", "property": "electric field gradients and quadrupole couplings", "method": {"name": "r²SCAN", "program": "dft", "known_error": "In our tests on 74 crystals, none a known magnet or with a U, 83 quadrupole couplings lay typically 10% from the measured ones, but small ones can be far off, and in four salts with nearly degenerate d orbitals Fe's Mössbauer splittings were mostly 1.6 to 3 times too large."}, "notes": ["The gradients are for atoms at rest. Vzz is the tensor's principal value of largest size. A coupling is the size of eQVzz/h, for the isotope's tabulated quadrupole moment Q (Stone, IAEA, INDC(NDS)-0833, 2021). A site's number counts its element's sites in the structure's order.", "The remaining notes are on the crystal's structure and ground state.", "r²SCAN can give a metal moments that are too large, or that the real one lacks, and can choose the wrong order."], "caution": "Some of these results are doubtful; see the notes after them.", "structure": {"cell": {"a": 12.857, "b": 3.93, "c": 9.3, "beta": 112.35}, "sites": [["La", "2a", 0, 0, 0], ["La", "4i", 0.3318, 0, 0.1892], ["La", "4i", 0.3516, 0, 0.6485], ["Mg", "2c", 0, 0, 0.5]], "relaxed_in": "r²SCAN", "starting_structure": "a calculated one from the Materials Project"}, "values": {"sites": {"La1": {"Vzz_1e21_V_per_m2": 6.34, "asymmetry": 0.39, "Vzz_axis": "at 32° to its shortest bond (to La)", "isotope": "139La", "quadrupole_coupling_size_MHz": 31.6, "highest_NQR_line_MHz": 6.66}, "La2": {"Vzz_1e21_V_per_m2": 4.26, "asymmetry": 0.89, "Vzz_axis": "at 79° to its shortest bond (to Mg)", "isotope": "139La", "quadrupole_coupling_size_MHz": 21.2, "highest_NQR_line_MHz": 4.16}, "La3": {"Vzz_1e21_V_per_m2": 10.6, "asymmetry": 0.17, "Vzz_axis": "at 88° to its shortest bond (to Mg)", "isotope": "139La", "quadrupole_coupling_size_MHz": 52.9, "highest_NQR_line_MHz": 11.3}, "Mg": {"Vzz_1e21_V_per_m2": -0.21, "asymmetry": 0.35, "isotope": "25Mg", "quadrupole_coupling_size_MHz": 1.03, "highest_NQR_line_MHz": 0.302}}}, "ground_state": {"method": "r²SCAN", "program": "dft", "energy_above_hull_meV_per_atom": 28, "magnetic_order": "antiferromagnetic"}, "notes_on_the_results": {"notes": ["The run for the nuclei lost most of the crystal's weak moments, so its values aren't those of the magnetic state.", "At Mg, a coarser mesh of k-points may change the gradient by up to a quarter, or by 0.04 × 10²¹ V/m² where it is small.", "Where the asymmetry is near 1, Vzz's sign and axis say little.", "The remaining notes are on the crystal's structure and ground state.", "The crystal's relaxation began in space group Cm with 6 atoms in the primitive cell, and ended within 0.03 Å of the higher symmetry of space group C2/m.", "Another structure of this formula, one from the Materials Project in space group R32, lies 8 meV per atom below the crystal."]}, "run_times": {"this_property": ["r²SCAN single point with electric field gradients, 2 runs (6 atoms, spin-polarised): 5.1 min (960 k-points) and 11 min (2,100 k-points) on 16 vCPUs (Intel Xeon)."]}}